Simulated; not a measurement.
{"formula": "EuAgTiO4", "space_group": "Pbcm", "property": "electric field gradients and quadrupole couplings", "method": {"name": "r²SCAN", "program": "dft", "known_error": "In our tests on 74 crystals, none a known magnet or with a U, 83 quadrupole couplings lay typically 10% from the measured ones, but small ones can be far off, and in four salts with nearly degenerate d orbitals Fe's Mössbauer splittings were mostly 1.6 to 3 times too large."}, "notes": ["The gradients are for atoms at rest. Vzz is the tensor's principal value of largest size. A coupling is the size of eQVzz/h, for the isotope's tabulated quadrupole moment Q (Stone, IAEA, INDC(NDS)-0833, 2021). A site's number counts its element's sites in the structure's order.", "Spin–orbit coupling is left out, which can move the gradients at and beside Eu. In our tests it moved some heavy elements' by next to nothing, and Bi's in Bi₂Se₃ by over half.", "The gradients are those of the magnetic state, whose order, uneven filling of the orbitals or slight distortion can give a site a gradient or an asymmetry that the structure's symmetry forbids. Where it makes a site's atoms differ, the largest is given. An NQR line leaves out the hyperfine field of that order, which would split it.", "The remaining notes are on the crystal's structure and ground state.", "r²SCAN can make the volume of a compound of divalent Eu 5% too small. It also binds trivalent Eu too weakly, by about 0.6 eV for each Eu atom beyond its usual error, in our test against measurement.", "r²SCAN can choose the wrong magnetic order in a metal."], "caution": "Some of these results are doubtful; see the notes after them.", "values": {"sites": {"Ag": {"Vzz_1e21_V_per_m2": -2.52, "asymmetry": 0.23}, "Eu": {"Vzz_1e21_V_per_m2": null}, "Ti": {"Vzz_1e21_V_per_m2": 2.41, "asymmetry": 0.34, "Vzz_axis": "towards a neighbouring O", "isotope": "49Ti", "quadrupole_coupling_size_MHz": 14.4, "highest_NQR_line_MHz": 3.04}, "O1": {"Vzz_1e21_V_per_m2": 1.65, "asymmetry": 0.05, "isotope": "17O", "quadrupole_coupling_size_MHz": 1.02, "highest_NQR_line_MHz": 0.306}, "O2": {"Vzz_1e21_V_per_m2": 1.47, "asymmetry": 0.28, "isotope": "17O", "quadrupole_coupling_size_MHz": 0.907, "highest_NQR_line_MHz": 0.268}, "O3": {"Vzz_1e21_V_per_m2": -0.84, "asymmetry": 0.18, "isotope": "17O", "quadrupole_coupling_size_MHz": 0.517, "highest_NQR_line_MHz": 0.154}, "O4": {"Vzz_1e21_V_per_m2": 2.92, "asymmetry": 0.46, "isotope": "17O", "quadrupole_coupling_size_MHz": 1.8, "highest_NQR_line_MHz": 0.521}}}, "structure": {"cell": {"a": 12.95, "b": 5.312, "c": 5.226}, "sites": [["Ag", "4d", 0.0774, -0.0051, 0.25], ["Eu", "4d", 0.3944, -0.0197, 0.25], ["Ti", "4d", 0.2361, 0.4917, 0.25], ["O", "4c", 0.2837, 0.25, 0], ["O", "4c", 0.7372, 0.25, 0], ["O", "4d", 0.1, 0.4618, 0.25], ["O", "4d", 0.4323, 0.5499, 0.25]], "relaxed_in": "r²SCAN", "starting_structure": "a measured one from the Crystallography Open Database"}, "ground_state": {"method": "r²SCAN", "program": "dft", "energy_above_hull_meV_per_atom": 92, "magnetic_order": "ferromagnetic", "kind_of_order_is_decided_in_this_method": false}, "notes_on_the_results": {"notes": ["In 10²¹ V/m², Vzz comes out as −16.6 (asymmetry 0.56) at Eu. That isn't given as a value, since the f shell isn't half full, and this calculation can't be relied on for which of its orbitals are filled.", "At Ag, O1, O2, O3 and O4, a coarser mesh of k-points may change the gradient by up to a quarter, or by 0.04 × 10²¹ V/m² where it is small.", "The remaining notes are on the crystal's structure and ground state.", "Started from a learned potential's guess instead, DFT relaxes the crystal into another form, with space group Pbcm and 13.61 Å³ per atom, which is 7 meV per atom lower, and which the energy above the hull doesn't count.", "Its Eu has a moment of about 6 μB, which marks it as trivalent, or nearly so. The real trivalent ion has no moment in its ground state, since its orbital moment, which is left out here, cancels its spin. r²SCAN also puts its one empty majority-spin 4f level at or just above the Fermi level, which closes any real gap or makes it far too narrow.", "The magnetic order is undecided, since the lowest states are too close to rank with confidence.", "r²SCAN puts europium's filled 4f states too high, which often closes a gap, and then makes its magnetic order unreliable. In that functional the crystal's electrons nearly fill whole bands, so the real one may well be a semiconductor."]}, "run_times": {"this_property": ["r²SCAN single point with electric field gradients, 2 runs (28 atoms, spin-polarised): 96 s (168 k-points) and 2.4 min (288 k-points) on 16 vCPUs (AMD EPYC)."]}}